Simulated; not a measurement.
{"material": "amorphous SiO₂/largely crystalline HfO₂ with an oxide layer of Nd, at 3.6×10¹⁴ cations/cm²", "family": "thinner and thicker dipole layers between amorphous silica and largely crystalline hafnia", "design": {"dopant": "Nd", "codopant": null, "share": 50, "cations": 4}, "added_cations_1e14_per_cm2": {"Nd": 3.63}, "method": "Learned potentials made this structure. NEP89 quenched the two films, and PET-MAD relaxed them, and then, with every mass set to 25 u, melted the middle of the stack at 5000 K, held it at 3200 K for 4.5 ps, cooled it to 1400 K in 9 ps and then to 100 K, and relaxed it. r²SCAN in our DFT code at 500 eV (PAW, Γ point, dipole correction) then relaxed it for up to 12 steps, towards 0.12 eV/Å. Atoms tagged 0 stayed where the potentials put them, and those tagged 2 moved as one body. The undoped stacks' and crystalline oxides' values were calculated beforehand in our DFT code, with the same PAW files. A threshold shift is the vacuum step of a blank, which is the same stack with a layer of HfO₂, less this stack's. The learned potential is poor for open 4f shells, so it melted La in place of Nd, and only the DFT relaxation tells the two apart. There Nd is trivalent, with its 4f electrons held in the core, so their levels are left out of the gap. The blank's layer has as many cations as this one. What HSE06 adds to the blank is taken from a blank with eight. No cell was tested for whether bonds still join the silica to the hafnia.", "check_against_measurements": "At this dose the method failed its check. With La, Al and Y, mean shifts from the blank were 0.165 V off, where predicting no shift gives 0.166, though the three came out in the measured order. From the stack with no layer, which wasn't the check's zero, they were 0.05 V off. The measured values were interpolated or scaled from other doses, and the other elements and quantities are unchecked at this one. No measured shift was compared for Nd.", "limits": "There is no silicon channel, gate metal or fixed charge, and the layer was put at the interface by hand. The potentials have no explicit long-range electrostatics. PET-MAD's energies favour large dipoles more than r²SCAN's do, so it probably exaggerates differences between layers. The slab's free faces can set its gap. The melt's height is fixed by an assumed volume for each oxide, which the added thickness mostly repeats.", "note": "This is one small glass. Its step scatters from glass to glass by 0.6 to 1.2 V, depending on the layer, so only the mean of many is a prediction. A state's shares are as our DFT code divides it among the atoms, and another division would give other shares.", "caution": "Some of these results are doubtful; see the notes after them.", "zero_of_the_shifts": "The blank only adds HfO₂ to HfO₂, which should shift nothing, yet its vacuum step lies 0.21 ± 0.05 V from that of the stack with no layer, for an unknown cause. So the zero of these shifts is unsure by about that much, and those from the blank were mostly more negative than the measured ones.", "threshold_shift_of_all_cells_V": {"mean": -0.3, "standard_error": 0.073, "cells": 127, "mean_from_the_stack_with_no_layer": -0.086}, "r2SCAN": {"vacuum_step_hafnia_less_silica_eV": -0.862, "slab_gap_eV": 4.486, "highest_filled_state_shares": {"O": 0.95, "Si": 0.0, "Hf": 0.05, "Nd": 0.0}, "lowest_empty_state_shares": {"O": 0.5, "Si": 0.01, "Hf": 0.38, "Nd": 0.1}, "threshold_shift_V": -0.409, "largest_force_left_eV_per_angstrom": 0.088, "dopants": {"Nd": {"effective_coordination_number": 5.81, "oxygen_bond_angstrom": 2.415, "share_of_its_oxygens_on_Si": 0.35, "share_of_its_oxygens_on_Hf": 0.83}}, "Si_O_Si_bridges": 42, "oxygens_on_one_Si": 12, "O_O_bonds": 0}, "structure_from_the_learned_potentials": {"cell_angstrom": [10.5, 10.5, 28.0], "elements": "O O Si Si O O O O O Si O O O Si Si Si O O Si O Si O O Si O Si O Si O O O O O O O Si Si O Si O Si Si Si O O O Si Si O Si O O O O Si O O Si O O O O O O Si O O O O O Si O Hf O O O O Hf Hf Hf O O O O O Hf O Hf O Hf O O O O Hf Hf O O Hf O O O Hf Hf Hf O O O O Hf O O Hf O O Hf Hf O O O O O O O O Hf O Hf O O O O Hf O O O Hf Hf O Hf O O Hf O O Nd Nd O O Nd O O O Nd", "tags": "0101110001010011111010110011101101100000001000010100000110111011010100112212122211112121211122221212111212221122211211221221111211121221222112121111111111", "positions_angstrom": [[4.548, 9.423, 6.267], [9.877, 3.477, 9.308], [1.286, 8.733, 8.876], [0.352, 2.25, 9.786], [5.934, 0.474, 12.441], [3.917, 1.488, 10.822], [8.358, 1.677, 8.437], [8.595, 7.397, 7.73], [8.01, 4.345, 7.542], [4.222, 5.598, 10.107], [7.079, 8.586, 5.777], [10.039, 1.051, 10.579], [4.397, 6.359, 8.654], [4.321, 5.8, 7.157], [6.335, 9.918, 13.693], [4.328, 0.369, 11.92], [9.201, 8.904, 10.014], [4.141, 9.285, 11.513], [9.281, 5.323, 11.47], [0.946, 1.65, 8.419], [9.368, 7.442, 9.207], [2.76, 8.645, 8.188], [6.061, 1.604, 9.689], [3.019, 3.942, 14.204], [8.089, 6.135, 5.551], [7.242, 4.876, 6.198], [10.2, 4.463, 14.303], [4.604, 2.393, 9.668], [5.997, 8.426, 13.105], [6.336, 0.711, 5.295], [4.75, 6.648, 11.28], [2.65, 5.337, 10.347], [6.229, 2.314, 7.334], [7.856, 10.147, 14.134], [2.852, 5.282, 15.084], [0.662, 1.818, 6.808], [0.393, 9.435, 6.201], [3.767, 2.085, 8.269], [6.037, 2.273, 5.737], [2.039, 2.406, 6.232], [8.977, 3.139, 8.006], [6.831, 1.205, 8.335], [10.245, 9.897, 10.833], [0.237, 0.528, 5.902], [6.647, 10.227, 7.714], [4.456, 2.57, 5.596], [3.451, 2.866, 6.852], [9.307, 5.822, 14.283], [1.895, 8.942, 5.759], [1.774, 4.411, 11.334], [9.952, 2.892, 6.723], [6.951, 3.549, 5.225], [3.434, 4.455, 7.134], [9.718, 8.455, 5.608], [8.378, 7.651, 6.143], [4.798, 4.01, 9.993], [1.457, 2.921, 10.74], [3.227, 8.516, 6.614], [10.122, 9.803, 12.41], [0.409, 5.198, 11.516], [2.69, 4.154, 12.652], [3.613, 6.975, 6.287], [4.45, 3.174, 14.623], [7.961, 5.408, 15.097], [6.135, 9.835, 6.217], [8.851, 6.217, 10.143], [0.512, 7.299, 9.052], [9.013, 6.296, 12.762], [0.296, 9.447, 7.814], [5.799, 5.492, 6.591], [4.591, 7.926, 12.351], [1.245, 9.558, 10.26], [1.341, 0.138, 21.245], [5.176, 8.892, 20.766], [8.216, 8.93, 17.096], [10.472, 0.142, 22.718], [3.601, 9.04, 17.978], [9.178, 1.887, 22.345], [1.34, 7.138, 21.244], [9.178, 8.886, 22.348], [5.846, 7.88, 16.469], [9.908, 1.287, 14.719], [1.16, 0.201, 19.162], [6.101, 2.482, 16.81], [5.221, 7.141, 22.724], [7.789, 6.984, 16.532], [8.032, 0.137, 22.774], [5.436, 5.261, 18.659], [2.452, 1.888, 20.961], [10.448, 5.555, 18.65], [3.741, 1.346, 17.246], [6.75, 5.26, 17.14], [10.473, 7.141, 22.718], [8.032, 3.638, 22.772], [3.925, 8.886, 22.349], [6.589, 7.138, 21.25], [9.159, 2.619, 17.17], [10.425, 5.394, 20.761], [3.787, 1.137, 15.055], [7.7, 1.888, 20.962], [3.649, 7.609, 13.632], [0.524, 9.219, 17.015], [6.422, 4.012, 15.44], [1.34, 3.638, 21.244], [5.467, 8.806, 18.33], [8.032, 7.137, 22.775], [5.221, 0.14, 22.723], [7.701, 5.389, 20.961], [2.322, 10.32, 15.433], [5.253, 2.068, 18.59], [7.703, 8.887, 20.962], [5.221, 3.64, 22.724], [3.924, 5.387, 22.35], [8.96, 6.818, 18.201], [4.057, 5.909, 17.331], [3.925, 1.887, 22.351], [4.293, 6.755, 15.395], [6.229, 7.133, 19.134], [10.426, 8.892, 20.762], [5.174, 5.393, 20.767], [5.488, 5.59, 14.578], [10.472, 3.639, 22.716], [2.78, 3.639, 22.772], [6.134, 0.157, 18.812], [7.522, 2.665, 14.544], [10.34, 1.823, 18.662], [0.885, 3.672, 19.169], [6.59, 0.137, 21.251], [6.545, 3.569, 19.198], [4.061, 3.674, 18.857], [8.588, 3.888, 11.698], [2.78, 0.138, 22.773], [2.211, 10.374, 17.454], [10.425, 1.893, 20.759], [2.454, 8.888, 20.958], [9.078, 0.264, 18.617], [9.177, 5.388, 22.346], [6.589, 3.638, 21.25], [5.174, 1.893, 20.766], [10.473, 2.969, 15.634], [0.967, 7.143, 19.074], [2.779, 7.138, 22.771], [9.811, 8.879, 18.497], [2.453, 5.388, 20.96], [2.044, 2.825, 14.936], [2.573, 3.958, 17.246], [7.77, 0.792, 16.394], [0.437, 4.783, 16.889], [9.553, 7.205, 15.165], [8.47, 1.842, 12.704], [5.449, 10.478, 14.983], [1.107, 1.809, 17.108], [3.408, 0.734, 13.174], [0.086, 9.454, 14.596]]}, "structure_after_r2SCAN": {"cell_angstrom": [10.5, 10.5, 28.0], "elements": "O O Si Si O O O O O Si O O O Si Si Si O O Si O Si O O Si O Si O Si O O O O O O O Si Si O Si O Si Si Si O O O Si Si O Si O O O O Si O O Si O O O O O O Si O O O O O Si O Hf O O O O Hf Hf Hf O O O O O Hf O Hf O Hf O O O O Hf Hf O O Hf O O O Hf Hf Hf O O O O Hf O O Hf O O Hf Hf O O O O O O O O Hf O Hf O O O O Hf O O O Hf Hf O Hf O O Hf O O Nd Nd O O Nd O O O Nd", "tags": "0101110001010011111010110011101101100000001000010100000110111011010100112212122211112121211122221212111212221122211211221221111211121221222112121111111111", "positions_angstrom": [[4.548, 9.423, 6.267], [9.872, 3.47, 9.299], [1.286, 8.733, 8.876], [0.288, 2.2, 9.782], [5.674, 0.359, 12.422], [3.834, 1.422, 10.74], [8.358, 1.677, 8.437], [8.595, 7.397, 7.73], [8.01, 4.345, 7.542], [4.085, 5.553, 10.072], [7.079, 8.586, 5.777], [9.931, 1.015, 10.528], [4.397, 6.359, 8.654], [4.321, 5.8, 7.157], [5.946, 9.822, 13.717], [4.088, 0.273, 11.838], [9.134, 8.854, 9.962], [3.911, 9.196, 11.424], [9.098, 5.2, 11.38], [0.946, 1.65, 8.419], [9.36, 7.396, 9.193], [2.76, 8.645, 8.188], [6.053, 1.614, 9.693], [2.544, 3.868, 14.144], [8.089, 6.135, 5.551], [7.242, 4.876, 6.198], [9.663, 4.417, 14.208], [4.571, 2.373, 9.67], [5.626, 8.325, 13.158], [6.336, 0.711, 5.295], [4.529, 6.572, 11.284], [2.496, 5.264, 10.22], [6.229, 2.314, 7.334], [7.466, 10.006, 14.189], [2.249, 5.183, 15.02], [0.662, 1.818, 6.808], [0.393, 9.435, 6.201], [3.767, 2.085, 8.269], [6.037, 2.273, 5.737], [2.039, 2.406, 6.232], [8.977, 3.139, 8.006], [6.831, 1.205, 8.335], [10.134, 9.873, 10.794], [0.237, 0.528, 5.902], [6.647, 10.227, 7.714], [4.456, 2.57, 5.596], [3.451, 2.866, 6.852], [8.755, 5.759, 14.163], [1.895, 8.942, 5.759], [1.614, 4.386, 11.26], [9.952, 2.892, 6.723], [6.951, 3.549, 5.225], [3.434, 4.455, 7.134], [9.718, 8.455, 5.608], [8.378, 7.651, 6.143], [4.713, 3.984, 10.012], [1.377, 2.857, 10.75], [3.227, 8.516, 6.614], [9.84, 9.776, 12.342], [0.233, 5.127, 11.522], [2.526, 4.172, 12.579], [3.613, 6.975, 6.287], [3.924, 3.071, 14.644], [7.377, 5.337, 14.92], [6.135, 9.835, 6.217], [8.814, 6.128, 10.037], [0.512, 7.299, 9.052], [8.629, 6.188, 12.608], [0.296, 9.447, 7.814], [5.799, 5.492, 6.591], [4.269, 7.845, 12.316], [1.163, 9.547, 10.271], [0.635, 0.051, 21.096], [4.47, 8.805, 20.617], [7.556, 8.844, 16.98], [9.767, 0.055, 22.569], [2.977, 8.987, 17.804], [8.472, 1.8, 22.197], [0.634, 7.051, 21.095], [8.472, 8.799, 22.199], [5.206, 7.772, 16.353], [9.369, 1.244, 14.556], [0.521, 0.121, 19.002], [5.566, 2.352, 16.697], [4.515, 7.054, 22.575], [7.145, 6.896, 16.377], [7.327, 0.05, 22.625], [4.787, 5.17, 18.514], [1.747, 1.801, 20.813], [9.82, 5.472, 18.492], [3.127, 1.269, 17.099], [6.13, 5.165, 16.997], [9.768, 7.054, 22.57], [7.327, 3.551, 22.624], [3.22, 8.8, 22.2], [5.884, 7.051, 21.101], [8.567, 2.566, 17.017], [9.72, 5.307, 20.612], [3.248, 1.021, 14.939], [6.995, 1.801, 20.813], [3.216, 7.545, 13.504], [-0.1, 9.133, 16.867], [5.875, 3.889, 15.318], [0.635, 3.551, 21.096], [4.828, 8.724, 18.204], [7.326, 7.05, 22.626], [4.516, 0.053, 22.574], [6.996, 5.302, 20.812], [1.722, 10.267, 15.265], [4.63, 1.974, 18.44], [6.998, 8.8, 20.813], [4.516, 3.553, 22.575], [3.219, 5.3, 22.201], [8.328, 6.718, 18.024], [3.394, 5.806, 17.233], [3.22, 1.8, 22.202], [3.694, 6.65, 15.299], [5.566, 7.041, 18.994], [9.72, 8.805, 20.613], [4.469, 5.306, 20.618], [4.889, 5.476, 14.499], [9.767, 3.552, 22.568], [2.074, 3.552, 22.624], [5.501, 0.065, 18.688], [6.991, 2.578, 14.374], [9.729, 1.752, 18.513], [0.258, 3.587, 19.013], [5.884, 0.05, 21.102], [5.896, 3.483, 19.056], [3.431, 3.567, 18.702], [8.406, 3.755, 11.552], [2.075, 0.051, 22.624], [1.575, 10.3, 17.286], [9.72, 1.806, 20.611], [1.748, 8.801, 20.809], [8.462, 0.198, 18.409], [8.471, 5.301, 22.198], [5.883, 3.551, 21.101], [4.468, 1.806, 20.617], [9.905, 2.903, 15.502], [0.287, 7.084, 18.927], [2.074, 7.051, 22.623], [9.166, 8.781, 18.341], [1.747, 5.301, 20.811], [1.51, 2.741, 14.773], [1.954, 3.833, 17.1], [7.204, 0.734, 16.323], [-0.139, 4.719, 16.755], [8.937, 7.159, 15.034], [8.068, 1.76, 12.615], [5.009, 10.421, 14.944], [0.515, 1.749, 16.961], [3.097, 0.653, 13.027], [-0.623, 9.392, 14.536]]}, "notes_on_the_results": {"known_limit": "Where our DFT code holds a lanthanide's 4f shell in the core, it uses pslibrary's PAW files with an added f projector. That projector was set by agreement with VASP, so a repeat in VASP isn't wholly independent. "}, "run_times": ["melt and quench of 2 cells with the learned potential PET-MAD, 64 runs (154 atoms): 2,499 to 5,071 s each on 4 vCPUs (AMD EPYC, Intel Xeon).", "r²SCAN relaxation in our DFT code, 127 runs (154 atoms): 107 to 627 s each on 16 vCPUs (AMD EPYC, Intel Xeon).", "HSE06 single point in our DFT code, 4 runs (154 atoms): 523 to 857 s each on 16 vCPUs (AMD EPYC, Intel Xeon)."]}